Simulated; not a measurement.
{"formula": "Mg5Au3", "space_group": "I4/mcm", "property": "relaxed structure and formation energy", "method": {"name": "r²SCAN", "program": "our DFT code", "known_error": "On alloys and other crystals with few anions or none in our tests, it missed measured formation enthalpies by 0.05 eV per atom and volumes by 1.5% on average. Its competing phases and elements may have used any of our builds. Put on one zero, their energies agreed within 0.13 meV per atom in nine of ten, but about one magnetic run in fifty ended in another state."}, "notes": ["A learned potential took the relaxation's first steps, and DFT finished it. No distortion of lower symmetry was looked for, except any that an order of spins or orbitals brings, so the crystal may be unstable against one.", "The values with spin–orbit coupling rest on a further run, with no atom moved. All the others leave it out. In our tests on six compounds, our DFT code and VASP differed by 0.01 eV per atom on average in the coupling's effect on the formation energy.", "The hull is built from a list of measured and predicted phases of these elements, in the same method. Most of those were relaxed by a learned potential and then loosely by DFT, which in a few left the potential's cell as it was.", "In our tests the cohesive energies of 22 transition metals missed by 0.4 eV per atom on average, and a compound carries its elements' errors in proportion.", "The states at the Fermi level are averaged over about 0.1 eV.", "A label such as Mg1 counts that element's sites, in the structure's order.", "The formation energy is relative to hcp Mg and fcc Au."], "values": {"formation_energy_eV_per_atom": -0.502, "energy_above_hull_meV_per_atom": 40, "cohesive_energy_eV_per_atom": 2.85, "band_gap_eV": 0.0, "states_at_fermi_level_per_eV_per_atom": 0.3, "unenhanced_sommerfeld_coefficient_mJ_per_K2_per_mol_of_atoms": 0.72, "density_g_per_cm3": 7.66, "volume_Å3_per_atom": 19.31, "magnetic_order": "none", "formation_energy_with_spin_orbit_eV_per_atom": -0.513, "band_gap_with_spin_orbit_eV": 0.0, "states_at_fermi_level_with_spin_orbit_per_eV_per_atom": 0.31, "dimensions_of_bonding": 3, "is_polar": false, "nearest_neighbours_Å": {"Mg–Au": 2.72}, "neighbours": {"Mg1": "6 Au (4 at 2.72 and 2 at 3.11 Å) and 8 Mg at 3.24 Å", "Mg2": "5 Au (1 at 2.72, 2 at 2.85 and 2 at 2.91 Å) and 6 Mg at 3.00 to 3.37 Å", "Au1": "10 Mg (8 at 2.91 and 2 at 3.11 Å)", "Au2": "8 Mg (4 at 2.72 and 4 at 2.85 Å) and 1 Au at 2.78 Å"}, "lowest_mixture_of_other_formulas": [{"formula": "Mg2Au", "space_group": "Pnma", "share_of_atoms": 0.75, "formation_energy_eV_per_atom": -0.512}, {"formula": "MgAu", "space_group": "Pm-3m", "share_of_atoms": 0.25, "formation_energy_eV_per_atom": -0.61, "structure_is_from": "the Materials Project"}], "energy_above_that_mixture_meV_per_atom": 35}, "structure": {"cell": {"a": 7.045, "c": 12.446}, "sites": [["Mg", "4c", 0, 0, 0], ["Mg", "16l", 0.164, 0.664, 0.1513], ["Au", "4a", 0, 0, 0.25], ["Au", "8h", 0.3607, 0.8607, 0]], "relaxed_in": "r²SCAN", "before_relaxation": {"source": "a guess, made by putting other elements into another crystal's structure, and relaxing or resizing it with learned potentials", "space_group": "I4/mcm", "cell": {"a": 6.993, "c": 12.681}, "sites": [["Mg", "4c", 0, 0, 0], ["Mg", "16l", 0.1653, 0.6653, 0.152], ["Au", "4a", 0, 0, 0.25], ["Au", "8h", 0.3615, 0.8615, 0]]}}, "notes_on_the_results": {"notes": ["The crystal lies 40 meV per atom above another structure of this formula, one from Alexandria in space group I4/mcm too but with its atoms arranged differently. That structure has a formation energy of −0.542 eV per atom and 18.7 Å³ per atom, and is listed with 16 atoms in its primitive cell. On its own mesh of k-points, that structure's gap is zero in r²SCAN.", "The relaxed crystal is itself among the listed phases, one built by analogy.", "No lower state came from starting with parallel spins."]}, "run_times": {"relaxation_and_ground_state": ["The learned potential PET-MAD, first guess at the structure, which DFT may not use (16 atoms): 9 s on 4 vCPUs (AMD EPYC).", "Our DFT code, r²SCAN single point, 5 runs (16 atoms): from 20 s to 40 s (both of those: 5×5×5 k-mesh, spin-polarised, light settings) on 4 vCPUs (Intel Xeon), summing to 2.2 min.", "Our DFT code, r²SCAN relaxation, 2 runs (16 atoms, 5 steps): 10 s (147 k-points) and 26 s (288 k-points) on 16 vCPUs (Intel Xeon).", "Our DFT code, r²SCAN single point with band energies (16 atoms, 144 k-points, bands at 90 k-points): 7 s on 16 vCPUs (AMD EPYC).", "Our DFT code, r²SCAN single point with density of states (16 atoms, 75 k-points, 600-point k-mesh for the density of states): 13 s on 16 vCPUs (Intel Xeon).", "Our DFT code, r²SCAN+SOC single point with density of states (16 atoms, 75 k-points, 600-point k-mesh for the density of states): 48 s on 16 vCPUs (Intel Xeon).", "Together these used 37 vCPU-minutes."]}}